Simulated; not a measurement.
{"formula": "Y2HfAg", "space_group": "P4/mmm", "property": "optical response and colour of a metal", "method": {"name": "r²SCAN", "program": "dft", "known_error": "In our tests on 21 metals, its reflectance near 633 nm missed the measured one by 4 percentage points in the median, but by 19 to 28 in copper, TiN and AuAl₂, and in an earlier test by 38 in VN."}, "notes": ["The spectrum is that of independent particles, without local fields or spin–orbit coupling. The free electrons' damping isn't calculated, but taken as 0.1 eV. The transitions between bands are smeared by 0.1 eV, and their lifetimes, which would smooth peaks and dips, are left out.", "A reflectance is a flat surface's at normal incidence, and the colour is that of its mirror reflection in daylight. They and ε are means over polarisations. The film is free-standing and has that mean ε, and the sunlight is AM1.5G. The sphere is far smaller than the wavelength, and a value for a range is a mean over photon energy. The dip is the lowest clear local minimum from 390 to 750 nm, and its place is only rough.", "r²SCAN puts the filled d bands of Ag too high, so any transitions from them begin too low, in a true metal by some tenths of an eV.", "The lowest plasmon is taken as the first energy at which ε₁ rises through zero with an ε₂ under 2, or under 5 if that zero is sharp. The strongest peak of energy loss can lie far higher. Over 8 eV ε₁ often grazes zero, so the plasmon can be many eV wide, and another zero could have counted. Its energy hasn't been tested against measurement."], "values": {"unscreened_plasma_energy_of_free_electrons_eV": 3.64, "least_unscreened_plasma_energy_over_polarisations_eV": 3.14, "polarisation_of_plasmon_and_onset": "across c", "lowest_plasmon_eV": 12.15, "interband_onset_eV": null, "reflectance_percent": {"450 nm": 47, "550 nm": 58, "633 nm": 63, "650 nm": 63}, "permittivity_at_633_nm": {"ε1": -8.4, "ε2": 19}, "dip_in_reflectance": {"wavelength_nm": 410, "reflectance_percent": 45}, "interband_ε2": {"0.5 eV": 27, "0.75 eV": 30, "1 eV": 40, "1.25 eV": 39, "1.5 eV": 30, "2 eV": 18, "3 eV": 9.8, "5 eV": 4.2}, "plasmonic_quality_−ε1/ε2_at_633_nm": 0.44, "colour_CIELAB": {"L*": 81, "a*": 1, "b*": 11, "C*": 11}, "sunlight_absorbed_by_an_opaque_piece_percent": 40, "daylight_through_a_10_nm_film_percent": 30, "width_of_hyperbolic_range_eV": 0.0, "absorption_of_a_small_sphere_in_water_um2_per_um3": {"400 to 700 nm": 21, "700 to 1350 nm": 4.5}, "mean_interband_ε2_from_800_to_2500_nm": 34}, "structure": {"cell": {"a": 3.421, "c": 8.623}, "sites": [["Y", "2g", 0, 0, 0.2654], ["Hf", "1c", 0.5, 0.5, 0], ["Ag", "1d", 0.5, 0.5, 0.5]], "relaxed_in": "r²SCAN", "starting_structure": "a calculated one from the Alexandria database"}, "ground_state": {"method": "r²SCAN", "program": "dft", "energy_above_hull_meV_per_atom": 120, "magnetic_order": "none"}, "notes_on_the_results": {"notes": ["The free electrons' plasma energy is 3.64 eV (3.9 across c and 3.1 along c). The plasmon is given for light polarised across c, where the crystal conducts best. That polarisation's ε₁ first rises through zero at 0.71 eV, but with an ε₂ of 30 that is too damped to count as a plasmon. The lowest zero that is sharp, or has little loss, is the plasmon at 12.15 eV.", "Up to 8 eV, the mean ε₂ of the transitions between bands has a local peak of 40 at 1.1 eV. For light polarised across c, the ε₂ of the transitions between bands is already over 1 at 0.3 eV, the lowest energy that is looked at, so no onset is given. A clear window, in which it stays under 1 just above the plasmon, is looked for only where the plasmon lies under 5 eV.", "At 633 nm, depending on the polarisation, it reflects 62% across c and 65% along c, a contrast of 4 points by the unrounded values.", "Between 0.5 and 5 eV, a small sphere of it in water absorbs with its most prominent peak at 4.76 eV, where its cross-section for each volume is 104 μm² per μm³ and ε is −2.1 + 4.2i for the polarisation that absorbs most. The sphere's plasmon needs ε₁ near −3.5 and a small ε₂.", "From 2.91 eV to 3.21 eV, ε₁ is negative for one polarisation and positive for another, and that is the widest of several such stretches. But to count as hyperbolic it has to be larger in size than ε₂ in both, and no such range is 0.05 eV wide. Within that stretch it comes nearest at 3.08 eV, where ε is 0.41 + 11i across c and −3.3 + 9.0i along c."]}, "run_times": {"this_property": ["r²SCAN single point with independent-particle optics (4 atoms, 588 k-points, 147-point k-mesh for the optics, 79 bands, k·p interpolation between the k-points): 38 s on 4 vCPUs (Intel Xeon)."]}}